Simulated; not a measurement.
{"formula": "AuGaSe2", "space_group": "I-42m", "property": "spin–orbit splittings at the band edges", "method": {"name": "r²SCAN with spin–orbit coupling", "program": "dft", "known_error": "In our tests on 11 semiconductors with no atom heavier than tellurium, r²SCAN's split-off energies were typically 5% under the measured ones (in Carrier and Wei, arXiv:cond-mat/0403409), while its gaps are usually too narrow, and its spin splittings have had only one test against measurement (Sakano et al., arXiv:1205.3005)."}, "notes": ["The bands, and so the gap, were made self-consistent with spin–orbit coupling, with no atom moved.", "Coordinates of k are in the reciprocal axes of the conventional cell.", "The remaining notes are on the crystal's structure and ground state.", "The gap in r²SCAN+rVV10 is typically 20 to 30% too narrow, by our tests."], "structure": {"cell": {"a": 5.609, "c": 13.138}, "sites": [["Au", "4e", 0, 0, 0.1064], ["Ga", "4d", 0, 0.5, 0.25], ["Se", "8i", 0.2023, 0.2023, 0.3616]], "relaxed_in": "r²SCAN+rVV10", "starting_structure": "a calculated one from the Open Quantum Materials Database"}, "values": {"r²SCAN_gap_without_the_coupling_eV": 1.59, "r²SCAN_gap_with_the_coupling_eV": 1.5, "valence_top_at": "near k = (0.17, 0, 1)", "conduction_bottom_at": "Γ", "valence_spin_splitting_meV": 100, "valence_spin_splitting_coefficient_α_eV_Å": 0.49, "conduction_spin_splitting_meV": 0, "conduction_spin_splitting_coefficient_α_eV_Å": 0.15}, "ground_state": {"method": "r²SCAN+rVV10", "program": "dft", "energy_above_hull_meV_per_atom": 84, "magnetic_order": "none"}, "notes_on_the_results": {"notes": ["Without the coupling, neither edge is a threefold level that lies clear of the other bands, so no split-off energy is given.", "Spins at the valence edge: the band's two branches lie 103 meV apart. The edge lies 0.187 Å⁻¹ from the zone-boundary point k = (0, 0, 1), where time reversal makes them meet, and 71 meV higher than the band there. Near that point they part by 2αk, with a linear coefficient α of 0.49 eV Å across [0 0 1] and next to nothing along it. The spins turn the opposite way to k as k goes round the point, in Dresselhaus's pattern. Their component along any one axis makes up at most 50% of their squared length, with each direction of k weighted by its splitting squared. Rashba's pattern makes up 0% of the spins' squared length, with the same weights.", "Spins at the conduction edge: the band's two branches lie within 1 meV of each other. Near Γ they part by 2αk, with a linear coefficient α of 0.15 eV Å across [0 0 1] and next to nothing along it. The spins turn the opposite way to k as k goes round the point, in Dresselhaus's pattern. Their component along any one axis makes up at most 50% of their squared length, with each direction of k weighted by its splitting squared. Rashba's pattern makes up 0% of the spins' squared length, with the same weights."]}, "run_times": {"this_property": ["r²SCAN single point, 2 runs (8 atoms): 7 s (75 k-points) and 14 s (200 k-points) on 4 vCPUs (AMD EPYC).", "r²SCAN single point with band energies, 2 runs (8 atoms, 75 k-points): 9 s (bands at 10 k-points) and 13 s (bands at 35 k-points) on 4 vCPUs (AMD EPYC).", "r²SCAN+SOC single point with band energies (8 atoms, 75 k-points, with a search for the band edges over many further k-points): 30 s on 16 vCPUs (AMD EPYC).", "Together these used 11 vCPU-minutes."]}}